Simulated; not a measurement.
{"material": "amorphous Sb₃₇Ge₁₄S₄₉", "nominal_atomic_percent": {"Ge": 14.0, "S": 49.0, "Sb": 37.0}, "how_its_cells_were_made": "A learned potential (a NEP) cooled 6 melts of about 100 atoms (starting temperature 1200 K) at 0.7 K/ps, under 0.3 GPa, and another, PET-MAD, annealed them. VASP, in r²SCAN+rVV10 without spin, then relaxed each glass's atoms and volume at 0 K. The melts were cooled under a load, which was chosen to bring six trial glasses near their measured densities. So fast a quench leaves more disorder than a real glass has, and the composition may really crystallise or unmix.", "cell": "Number 6 of 6. One cell's values scatter about the glass's.", "atoms_in_the_cell": {"Ge": 14, "S": 50, "Sb": 38}, "structure": {"method": "A learned potential's quench, last relaxed in r²SCAN+rVV10 by our DFT code.", "cubic_cell_side_angstrom": 14.288, "positions_angstrom": {"Ge": [[12.58, 6.5, 3.38], [0.24, 7.5, 12.02], [11.48, 8.92, 11.31], [13.99, 5.86, 5.41], [11.17, 3.35, 3.54], [10.76, 12.47, 14.03], [9.48, 8.23, 8.66], [1.1, 4.6, 12.48], [13.17, 3.72, 6.49], [13.23, 4.23, 0.93], [4.24, 13.32, 13.38], [12.96, 2.25, 8.61], [6.58, 12.57, 6.64], [13.28, 9.83, 3.88]], "S": [[1.76, 6.56, 13.45], [11.36, 7.4, 9.7], [11.64, 8.52, 3.14], [12.98, 9.96, 6.07], [6.3, 6.38, 6.51], [5.42, 13.31, 11.44], [4.4, 12.2, 6.91], [12.86, 11.7, 2.75], [2.64, 3.52, 11.32], [6.92, 0.41, 6.98], [13.23, 2.93, 2.76], [0.91, 8.77, 3.53], [12.96, 0.47, 4.81], [12.21, 10.68, 10.11], [1.49, 4.92, 4.39], [3.84, 8.69, 1.52], [11.59, 3.94, 13.77], [11.15, 1.0, 8.09], [13.81, 6.29, 1.49], [5.54, 12.57, 0.73], [7.5, 11.49, 8.37], [1.44, 12.51, 5.35], [2.42, 12.07, 12.96], [14.02, 13.89, 0.31], [3.55, 1.08, 13.84], [6.56, 9.76, 11.07], [2.24, 12.73, 9.45], [13.85, 5.52, 11.16], [6.09, 3.24, 4.71], [12.88, 2.28, 10.87], [0.63, 3.21, 14.15], [0.51, 1.02, 8.05], [8.9, 4.89, 11.87], [9.51, 8.54, 12.32], [8.22, 3.7, 7.67], [6.16, 2.38, 10.49], [10.1, 13.03, 5.64], [9.41, 12.18, 12.18], [6.8, 7.38, 2.21], [10.62, 5.45, 2.94], [6.99, 11.71, 4.58], [11.07, 3.35, 5.76], [9.8, 7.18, 6.66], [1.79, 5.28, 8.09], [9.72, 1.99, 2.73], [9.82, 10.91, 1.08], [12.76, 8.36, 13.07], [5.15, 7.29, 9.14], [2.31, 11.71, 1.92], [3.93, 14.14, 3.86]], "Sb": [[4.76, 9.62, 8.08], [8.75, 0.9, 5.34], [0.75, 10.99, 7.14], [6.04, 4.11, 8.72], [12.21, 13.51, 6.78], [7.43, 7.53, 10.47], [8.07, 13.45, 3.17], [1.64, 8.82, 10.22], [11.24, 0.44, 11.34], [13.33, 12.67, 11.1], [3.67, 11.75, 4.45], [9.72, 10.75, 7.64], [4.49, 2.8, 6.51], [8.06, 1.32, 13.78], [8.96, 9.14, 5.35], [8.31, 10.46, 13.47], [6.11, 8.64, 5.56], [3.24, 5.45, 6.1], [0.43, 7.29, 7.61], [13.32, 11.66, 13.77], [9.62, 5.41, 14.19], [2.03, 1.18, 11.89], [3.72, 7.01, 11.19], [2.55, 8.82, 6.32], [8.57, 2.53, 11.22], [5.23, 4.87, 14.12], [5.62, 0.34, 2.15], [3.35, 11.1, 10.87], [0.47, 13.3, 2.6], [7.65, 3.63, 1.17], [0.6, 1.77, 5.69], [1.51, 9.48, 1.24], [4.97, 9.06, 12.88], [10.95, 0.89, 14.26], [3.97, 0.26, 9.86], [6.89, 7.17, 14.0], [4.55, 6.39, 2.31], [7.92, 4.82, 5.51]]}}, "density": {"method": "The volume that VASP's r²SCAN+rVV10 gave after the learned potential's quench.", "known_error": "It was about 4% under the measured density in 32 chalcogenide glasses and films.", "g_per_cm3": 4.13}, "thermal_conductivity": {"method": "Calculated by the harmonic theory of Allen and Feldman, in r²SCAN+rVV10 without spin, by our plane-wave PAW DFT code. That relaxed the cell's atoms again at its volume, to 0.003 eV/Å, and found its force constants by perturbation theory, at 300 eV and Γ. They were interpolated to 4×4×4 wavevectors, with the long-ranged forces of the Born charges. A mode's diffusivity sums its couplings to the others by the heat flux, and we gave that sum's delta function a Gaussian's standard deviation of 0.47 meV, which is four spacings of the lower half of the modes. The modes have Bose–Einstein statistics, and the structure is frozen at every temperature. Anharmonicity, the long free paths of sound waves, any electrons' heat and a film's interfaces are left out.", "known_error": "It usually reads low, and it failed its check on changes. For about 35 chalcogenide glasses and films at room temperature, it gave a median of about 0.75 of the measured value, and 0.6 to 1.15 for eight in ten. Most bulk selenides read about 0.7, as did Ge₂Sb₂Te₅, the best-measured film, while one laboratory's films and two Te-rich glasses mostly read high. It followed the changes among bulk Ge–Ga–Se glasses, but among like tellurides it did worse than assuming none. Other temperatures are unchecked, and many such glasses soften or crystallise below 600 K.", "at_300_k_w_per_m_k": 0.156, "along_x_y_and_z_at_300_k_w_per_m_k": [0.164, 0.16, 0.142], "by_temperature_w_per_m_k": {"100 K": 0.132, "150 K": 0.144, "200 K": 0.15, "250 K": 0.154, "300 K": 0.156, "400 K": 0.158, "500 K": 0.159, "600 K": 0.159}}, "dielectric_response": {"method": "Perturbation theory in r²SCAN+rVV10 by our DFT code, on one shifted k-point, with the ions' part from the harmonic modes at Γ. One soft mode can dominate that part in a cell.", "known_error": "These weren't checked against measurements, and defect levels in a quenched cell's gap can inflate them. In 99 chalcogenide cells the electronic constant was a median 6% above that of a method in VASP, and the static one 9%. In this cell, the program warned that the k-points may be too few for this response.", "electronic_dielectric_constant": 9.31, "static_dielectric_constant": 16.6, "mean_born_charges_e": {"Ge": 2.4, "S": -1.98, "Sb": 1.72}}, "run_times": ["r²SCAN+rVV10 relaxation, perturbation theory with a field and Allen–Feldman sums in our DFT code (102 atoms): 716 s on 16 vCPUs (AMD EPYC)."]}